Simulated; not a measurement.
{"formula": "LaCu3Al2", "space_group": "Cmmm", "property": "optical response and colour of a metal", "method": {"name": "r²SCAN", "program": "dft", "known_error": "In our tests on 21 metals, its reflectance near 633 nm missed the measured one by 4 percentage points in the median, but by 19 to 28 in copper, TiN and AuAl₂, and in an earlier test by 38 in VN."}, "notes": ["The spectrum is that of independent particles, without local fields or spin–orbit coupling. The free electrons' damping isn't calculated, but taken as 0.1 eV. The transitions between bands are smeared by 0.1 eV, and their lifetimes, which would smooth peaks and dips, are left out.", "A reflectance is a flat surface's at normal incidence, and the colour is that of its mirror reflection in daylight. They and ε are means over polarisations. The film is free-standing and has that mean ε, and the sunlight is AM1.5G. The sphere is far smaller than the wavelength, and a value for a range is a mean over photon energy.", "r²SCAN puts the filled d bands of Cu too high, so any transitions from them begin too low, in a true metal by some tenths of an eV. r²SCAN misplaces the f levels of La, so the transitions from or to them are unreliable.", "The lowest plasmon is taken as the first energy at which ε₁ rises through zero with an ε₂ under 2, or under 5 if that zero is sharp. The strongest peak of energy loss can lie far higher. Over 8 eV ε₁ often grazes zero, so the plasmon can be many eV wide, and another zero could have counted. Its energy hasn't been tested against measurement."], "values": {"unscreened_plasma_energy_of_free_electrons_eV": 5.0, "least_unscreened_plasma_energy_over_polarisations_eV": 4.63, "polarisation_of_plasmon_and_onset": "along a", "lowest_plasmon_eV": 13.94, "interband_onset_eV": null, "reflectance_percent": {"450 nm": 57, "550 nm": 55, "633 nm": 55, "650 nm": 56}, "permittivity_at_633_nm": {"ε1": -2.4, "ε2": 19}, "interband_ε2": {"0.5 eV": 50, "0.75 eV": 39, "1 eV": 25, "1.25 eV": 20, "1.5 eV": 19, "2 eV": 18, "3 eV": 12, "5 eV": 9.3}, "plasmonic_quality_−ε1/ε2_at_633_nm": 0.13, "colour_CIELAB": {"L*": 79, "a*": 0, "b*": -1, "C*": 1}, "sunlight_absorbed_by_an_opaque_piece_percent": 39, "daylight_through_a_10_nm_film_percent": 24, "width_of_hyperbolic_range_eV": 0.0, "absorption_of_a_small_sphere_in_water_um2_per_um3": {"400 to 700 nm": 17, "700 to 1350 nm": 6.2}, "mean_interband_ε2_from_800_to_2500_nm": 29}, "structure": {"cell": {"a": 5.366, "b": 9.006, "c": 4.184}, "sites": [["La", "2a", 0, 0, 0], ["Cu", "2c", 0.5, 0, 0.5], ["Cu", "4i", 0, 0.3376, 0], ["Al", "4f", 0.25, 0.25, 0.5]], "relaxed_in": "r²SCAN", "starting_structure": "a calculated one from the Materials Project"}, "ground_state": {"method": "r²SCAN", "program": "dft", "energy_above_hull_meV_per_atom": 0, "magnetic_order": "none"}, "notes_on_the_results": {"notes": ["The free electrons' plasma energy is 5.00 eV (5.5 along a, 4.6 along b and 4.8 along c). The plasmon is given for light polarised along a, where the crystal conducts best. That polarisation's ε₁ first rises through zero at 1.67 eV, but with an ε₂ of 18 that is too damped to count as a plasmon. The lowest zero that is sharp, or has little loss, is the plasmon at 13.94 eV.", "For light polarised along a, the ε₂ of the transitions between bands is already over 1 at 0.3 eV, the lowest energy that is looked at, so no onset is given. A clear window, in which it stays under 1 just above the plasmon, is looked for only where the plasmon lies under 5 eV.", "At 633 nm, depending on the polarisation, it reflects 54% along a, 58% along b and 53% along c, a contrast of 5 points.", "The absorption of a small sphere of it in water has no strong, clear peak between 0.5 and 5 eV, but rises to 57 μm² per μm³ by 5 eV. The sphere's plasmon needs ε₁ near −3.5 and a small ε₂.", "From 3.84 eV to 4.64 eV, ε₁ is negative for one polarisation and positive for another, and that is the widest of several such stretches. But to count as hyperbolic it has to be larger in size than ε₂ in both, and no such range is 0.05 eV wide. Within that stretch it comes nearest at 4.48 eV, where ε is −0.89 + 8.7i along a, −0.19 + 9.4i along b and 0.61 + 9.2i along c."]}, "run_times": {"this_property": ["r²SCAN single point with independent-particle optics (6 atoms, 576 k-points, 43 empty bands, k·p interpolation between the k-points): 11 min on 4 vCPUs (Intel Xeon Platinum 8488C)."]}}